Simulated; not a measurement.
{"formula": "LaCuH4", "space_group": "P2_1/m", "property": "band gap", "method": {"name": "HSE06, without phonons or spin–orbit coupling", "program": "dft", "known_error": "In our tests HSE06 closed several narrow gaps, of up to 0.3 eV, and an optical one of 0.75 eV. A zero can also be false where the real crystal has a lower symmetry."}, "structure": {"cell": {"a": 3.987, "b": 4.978, "c": 6.337, "beta": 107.2}, "sites": [["La", "2e", 0.3599, 0.25, 0.7317], ["Cu", "2e", 0.1466, 0.25, 0.1856], ["H", "2a", 0, 0, 0], ["H", "2e", 0.5605, 0.25, 0.1683], ["H", "4f", 0.1906, 0.0043, 0.3828]], "relaxed_in": "r²SCAN", "starting_structure": "a calculated one from the Alexandria database"}, "values": {"band_gap_eV": 0.0}, "ground_state": {"method": "r²SCAN", "program": "dft", "energy_above_hull_meV_per_atom": 11, "band_gap_eV": 0.0, "magnetic_order": "none"}, "notes_on_the_results": {"notes": ["The valence and conduction bands overlap, by at least 0.20 eV."]}, "run_times": {"this_property": ["HSE06 single point with band energies (12 atoms, 144 k-points, bands at 10 k-points): 25 s on 16 vCPUs (Intel Xeon).", "HSE06 single point (12 atoms, 144 k-points): 16 s on 16 vCPUs (Intel Xeon).", "Together these used 11 vCPU-minutes."]}}